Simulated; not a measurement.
{"formula": "CeOs4P12", "space_group": "Im-3", "property": "the elastic constants, and the bulk, shear and Young's moduli", "method": {"name": "small strains, starting from the crystal as relaxed in LDA", "program": "our DFT code", "run_in": "LDA", "as_run": ["Our DFT code strained the relaxed crystal, in LDA."], "in_general": "The cell is strained slightly along each independent direction, its atoms are relaxed, and the elastic constants are read from the stresses, in the ground state's own method and magnetic order. The moduli are Hill's means for a dense polycrystal at 0 K. They say how a perfect crystal gives at first, and nothing of when it yields or breaks. Our DFT code, VASP or ABINIT gives the forces and stresses, and our own scripts fit the constants to them. Outside our DFT code they also relax the atoms, and they correct VASP's stress for its cutoff."}, "notes": ["Our DFT code strained the relaxed crystal, in LDA."], "structure": {"cell": {"a": 8.009}, "sites": [["Ce", "2a", 0, 0, 0], ["Os", "8c", 0.25, 0.25, 0.25], ["P", "24g", 0, 0.1438, 0.3548]], "relaxed_in": "LDA", "starting_structure": "a calculated one from the Materials Project"}, "values": {"bulk_modulus_in_GPa": 197, "shear_modulus_in_GPa": 128, "Young's_modulus_in_GPa": 315}, "notes_on_the_results": {"notes": ["Elastic constants in GPa (atoms relaxed under strains of about 1%): C₁₁ = 375, C₁₂ = 109, C₄₄ = 124.", "A polycrystal, by Hill's mean: bulk modulus 197 GPa, shear modulus 128 GPa, Young's modulus 315 GPa, Poisson's ratio 0.23."]}, "run_times": {"this_calculation": ["Our DFT code, LDA relaxation in a fixed cell for the elastic constants, 2 runs (17 atoms, 10×10×10 k-mesh, 4 steps): 71 s to 3.1 min each on 16 vCPUs."]}}